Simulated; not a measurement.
{"material": "amorphous SiO₂/largely crystalline HfO₂ with an oxide layer of 50% Ba and 50% La", "family": "dipole layers between amorphous silica and largely crystalline hafnia", "design": {"dopant": "Ba", "codopant": "La", "share": 50}, "added_cations_1e14_per_cm2": {"Ba": 3.63, "La": 3.63}, "method": "Learned potentials made this structure. NEP89 quenched the two films, and PET-MAD relaxed them, and then, with every mass set to 25 u, melted the middle of the stack at 5000 K, held it at 3200 K for 4.5 ps, cooled it to 1400 K in 9 ps and then to 100 K, and relaxed it. r²SCAN at 500 eV (PAW, Γ point, dipole correction) then relaxed it for up to 12 steps, towards 0.12 eV/Å. Atoms tagged 0 stayed where the potentials put them, and those tagged 2 moved as one body. The undoped stacks' and crystalline oxides' values were calculated beforehand in the DFT code, with the same PAW files. A threshold shift is the vacuum step of a blank, which is the same stack with a layer of HfO₂, less this stack's.", "check_against_measurements": "This method missed its check: for six elements, differences between mean shifts were 0.32 V off, where 0.25 was allowed and predicting no change gives 0.44. That supports a large change's direction, and not its size. The other quantities are unchecked. No measured shift was compared for Ba.", "limits": "There is no silicon channel, gate metal or fixed charge, and the layer was put at the interface by hand. The potentials have no explicit long-range electrostatics. PET-MAD's energies favour large dipoles more than r²SCAN's do, so it probably exaggerates differences between layers. The slab's free faces can set its gap. The melt's height is fixed by an assumed volume for each oxide, which the added thickness mostly repeats.", "note": "This is one small glass. Its step scatters from glass to glass by 0.6 to 1.2 V, depending on the layer, so only the mean of many is a prediction. A state's shares are as the DFT code divides it among the atoms, and another division would give other shares.", "zero_of_the_shifts": "The blank only adds HfO₂ to HfO₂, which should shift nothing, yet its vacuum step lies 0.26 ± 0.05 V from that of the stack with no layer, for an unknown cause. So the zero of these shifts is unsure by about that much, and those from the blank were mostly more negative than the measured ones.", "threshold_shift_of_all_cells_V": {"mean": -1.017, "standard_error": 0.071, "cells": 128, "mean_from_the_stack_with_no_layer": -0.752}, "r2SCAN": {"vacuum_step_hafnia_less_silica_eV": -1.343, "slab_gap_eV": 3.685, "highest_filled_state_shares": {"O": 0.93, "Si": 0.0, "Hf": 0.02, "Ba": 0.01, "La": 0.04}, "lowest_empty_state_shares": {"O": 0.4, "Si": 0.0, "Hf": 0.59, "Ba": 0.0, "La": 0.0}, "threshold_shift_V": 0.336, "largest_force_left_eV_per_angstrom": 0.102, "dopants": {"Ba": {"effective_coordination_number": 5.58, "oxygen_bond_angstrom": 2.724, "share_of_its_oxygens_on_Si": 0.18, "share_of_its_oxygens_on_Hf": 0.82}, "La": {"effective_coordination_number": 5.58, "oxygen_bond_angstrom": 2.417, "share_of_its_oxygens_on_Si": 0.38, "share_of_its_oxygens_on_Hf": 0.71}}, "Si_O_Si_bridges": 44, "oxygens_on_one_Si": 8, "O_O_bonds": 0}, "structure_from_the_learned_potentials": {"cell_angstrom": [10.5, 10.5, 29.0], "elements": "O Si O Si O O O O O O Si O Si O O O O Si O Si O O O Si O O Si O O O O Si Si Si O O Si O Si O O O O O O O Si Si Si O Si O Si Si O Si O O O O Si O Si Si O O O O O O Si O O Hf O O Hf Hf Hf Hf O Hf O O Hf O Hf Hf Hf Hf O Hf O O O Hf O O Hf Hf O O O O O O O O O O O Hf Hf O O O O O Hf O Hf Hf O Hf Hf O O O Hf O O O O O O O Hf O O O O O O O O Ba O O O O O O La O Ba La Ba O O Ba La La", "tags": "011100111010010010100100011001100000111000110001110100000111101111111011211212222112122221111221122112222122121211212221211211122221121111121211111111111111111111", "positions_angstrom": [[3.092, 1.121, 7.432], [0.904, 9.383, 10.392], [5.408, 5.77, 9.449], [6.193, 8.353, 10.827], [2.183, 6.984, 5.641], [3.866, 6.94, 7.682], [1.794, 2.411, 9.336], [10.316, 8.387, 9.669], [3.59, 8.993, 13.249], [9.058, 6.115, 8.35], [3.401, 8.109, 11.921], [5.565, 9.463, 7.274], [1.804, 0.98, 8.398], [0.114, 5.902, 10.485], [3.583, 2.873, 5.618], [0.832, 9.074, 6.279], [9.282, 2.194, 10.195], [8.568, 6.41, 6.84], [1.856, 10.168, 9.316], [7.041, 9.083, 7.835], [3.903, 4.361, 7.915], [6.587, 9.122, 12.151], [1.005, 6.893, 7.952], [4.42, 4.039, 6.401], [9.868, 6.897, 5.95], [6.866, 6.81, 11.159], [5.453, 2.712, 10.999], [9.535, 0.22, 5.271], [8.294, 2.97, 7.901], [10.16, 2.348, 12.648], [4.56, 8.275, 10.744], [8.001, 0.454, 5.804], [0.483, 0.132, 6.006], [3.167, 1.306, 5.827], [6.786, 10.088, 5.066], [8.024, 4.979, 6.217], [2.743, 5.092, 12.66], [7.768, 4.52, 9.996], [9.279, 3.475, 13.492], [7.524, 7.674, 7.082], [7.779, 2.079, 5.625], [0.487, 0.898, 7.453], [6.884, 8.85, 9.431], [9.288, 4.903, 12.666], [7.997, 10.326, 7.333], [5.934, 3.531, 6.608], [3.774, 6.914, 6.037], [8.035, 2.966, 9.515], [2.742, 3.531, 10.081], [1.946, 8.492, 11.254], [7.532, 3.424, 6.549], [5.792, 4.27, 11.609], [3.947, 5.738, 8.788], [5.308, 9.598, 5.677], [4.627, 8.132, 5.325], [0.841, 7.464, 6.429], [4.285, 0.281, 5.259], [6.678, 2.226, 10.051], [4.208, 2.858, 9.998], [0.247, 0.132, 11.238], [9.577, 1.27, 11.53], [4.343, 5.45, 5.573], [10.358, 6.806, 9.149], [6.5, 5.351, 10.561], [1.228, 5.559, 13.003], [3.572, 4.508, 13.952], [2.502, 3.722, 11.716], [2.76, 5.189, 9.776], [8.308, 0.609, 12.162], [1.712, 0.873, 5.194], [10.399, 6.016, 12.132], [7.661, 3.202, 13.713], [3.766, 3.065, 21.927], [8.139, 9.468, 16.273], [10.024, 4.705, 19.848], [8.966, 8.312, 23.882], [1.273, 8.627, 18.544], [10.263, 3.06, 23.51], [2.352, 8.313, 22.409], [5.015, 3.061, 23.511], [6.487, 10.061, 22.12], [6.038, 2.304, 16.877], [2.601, 1.803, 19.79], [9.015, 6.56, 21.924], [9.377, 10.404, 19.76], [8.966, 1.314, 23.882], [10.263, 6.56, 23.51], [10.264, 10.06, 23.511], [7.6, 1.311, 22.406], [9.561, 6.673, 19.711], [2.451, 8.09, 20.085], [4.231, 3.259, 19.74], [9.659, 10.325, 15.466], [9.015, 10.06, 21.924], [3.717, 8.314, 23.885], [5.78, 4.091, 14.188], [0.884, 3.441, 17.711], [3.717, 4.818, 23.886], [2.351, 4.814, 22.41], [3.404, 6.429, 19.36], [6.187, 6.015, 14.174], [0.907, 4.811, 23.932], [3.717, 1.314, 23.884], [8.966, 4.812, 23.882], [1.238, 6.563, 22.121], [10.018, 3.541, 14.933], [9.017, 3.061, 21.923], [6.16, 8.31, 23.93], [8.122, 3.039, 17.731], [6.488, 3.06, 22.121], [9.932, 1.928, 19.618], [5.014, 10.06, 23.511], [2.77, 0.95, 17.663], [4.936, 5.136, 19.784], [6.159, 1.311, 23.932], [0.574, 0.026, 18.408], [1.237, 3.061, 22.122], [1.238, 10.063, 22.122], [7.601, 4.811, 22.406], [7.707, 1.112, 20.364], [2.35, 1.312, 22.41], [6.507, 6.55, 19.787], [7.488, 8.206, 20.387], [7.6, 8.312, 22.407], [0.899, 3.315, 19.627], [0.338, 6.906, 18.183], [5.106, 2.226, 14.991], [3.766, 10.062, 21.926], [5.014, 6.56, 23.51], [6.487, 6.56, 22.119], [3.766, 6.564, 21.926], [6.135, 4.222, 16.141], [7.399, 1.098, 16.08], [0.908, 8.311, 23.934], [2.744, 9.437, 17.412], [2.433, 4.665, 20.205], [8.073, 3.006, 19.669], [7.481, 4.82, 20.377], [10.262, 8.588, 20.034], [0.908, 1.31, 23.934], [6.548, 9.212, 15.04], [6.159, 4.81, 23.932], [2.051, 1.661, 15.989], [3.721, 3.166, 17.81], [4.727, 0.77, 17.469], [4.392, 7.938, 15.607], [5.99, 2.567, 19.168], [5.087, 1.852, 12.28], [5.037, 7.577, 18.939], [3.018, 6.19, 17.471], [9.859, 7.437, 12.533], [3.472, 6.471, 12.195], [2.479, 4.216, 16.28], [8.0, 6.533, 18.498], [8.642, 5.315, 16.378], [6.662, 0.665, 13.669], [5.588, 10.056, 19.591], [8.24, 9.948, 18.245], [8.65, 7.669, 15.705], [2.714, 1.206, 13.459], [7.787, 7.552, 13.515], [9.891, 1.731, 16.562]]}, "structure_after_r2SCAN": {"cell_angstrom": [10.5, 10.5, 29.0], "elements": "O Si O Si O O O O O O Si O Si O O O O Si O Si O O O Si O O Si O O O O Si Si Si O O Si O Si O O O O O O O Si Si Si O Si O Si Si O Si O O O O Si O Si Si O O O O O O Si O O Hf O O Hf Hf Hf Hf O Hf O O Hf O Hf Hf Hf Hf O Hf O O O Hf O O Hf Hf O O O O O O O O O O O Hf Hf O O O O O Hf O Hf Hf O Hf Hf O O O Hf O O O O O O O Hf O O O O O O O O Ba O O O O O O La O Ba La Ba O O Ba La La", "tags": "011100111010010010100100011001100000111000110001110100000111101111111011211212222112122221111221122112222122121211212221211211122221121111121211111111111111111111", "positions_angstrom": [[3.092, 1.121, 7.432], [0.914, 9.336, 10.36], [5.437, 5.726, 9.386], [6.186, 8.292, 10.778], [2.183, 6.984, 5.641], [3.866, 6.94, 7.682], [1.785, 2.402, 9.318], [10.305, 8.35, 9.664], [3.629, 8.929, 13.17], [9.058, 6.115, 8.35], [3.417, 8.041, 11.854], [5.565, 9.463, 7.274], [1.804, 0.98, 8.398], [0.145, 5.824, 10.438], [3.583, 2.873, 5.618], [0.832, 9.074, 6.279], [9.318, 2.157, 10.156], [8.568, 6.41, 6.84], [1.855, 10.144, 9.287], [7.041, 9.083, 7.835], [3.903, 4.361, 7.915], [6.551, 9.034, 12.118], [1.005, 6.893, 7.952], [4.42, 4.039, 6.401], [9.868, 6.897, 5.95], [6.873, 6.764, 11.089], [5.465, 2.671, 10.934], [9.535, 0.22, 5.271], [8.294, 2.97, 7.901], [10.172, 2.246, 12.613], [4.557, 8.195, 10.659], [8.001, 0.454, 5.804], [0.483, 0.132, 6.006], [3.167, 1.306, 5.827], [6.786, 10.088, 5.066], [8.024, 4.979, 6.217], [2.758, 5.034, 12.606], [7.807, 4.485, 9.992], [9.311, 3.375, 13.454], [7.524, 7.674, 7.082], [7.779, 2.079, 5.625], [0.487, 0.898, 7.453], [6.896, 8.846, 9.421], [9.316, 4.801, 12.621], [7.997, 10.326, 7.333], [5.934, 3.531, 6.608], [3.774, 6.914, 6.037], [8.063, 2.933, 9.507], [2.757, 3.506, 10.047], [1.967, 8.431, 11.193], [7.532, 3.424, 6.549], [5.787, 4.228, 11.541], [3.947, 5.738, 8.788], [5.308, 9.598, 5.677], [4.627, 8.132, 5.325], [0.841, 7.464, 6.429], [4.285, 0.281, 5.259], [6.689, 2.194, 9.985], [4.208, 2.8, 9.946], [0.268, 0.075, 11.219], [9.58, 1.2, 11.478], [4.343, 5.45, 5.573], [10.363, 6.775, 9.144], [6.514, 5.301, 10.506], [1.249, 5.493, 12.952], [3.589, 4.447, 13.89], [2.528, 3.669, 11.675], [2.774, 5.174, 9.775], [8.271, 0.549, 12.025], [1.712, 0.873, 5.194], [10.416, 5.925, 12.082], [7.705, 3.067, 13.709], [3.84, 2.771, 21.748], [8.156, 9.276, 16.128], [10.09, 4.491, 19.702], [9.04, 8.017, 23.702], [1.289, 8.32, 18.351], [10.337, 2.766, 23.33], [2.426, 8.019, 22.229], [5.089, 2.767, 23.332], [6.561, 9.767, 21.94], [5.879, 2.049, 16.754], [2.59, 1.524, 19.693], [9.09, 6.266, 21.744], [9.449, 10.14, 19.593], [9.04, 1.019, 23.702], [10.337, 6.266, 23.33], [10.338, 9.766, 23.331], [7.674, 1.017, 22.226], [9.541, 6.422, 19.496], [2.478, 7.799, 19.897], [4.216, 2.96, 19.575], [9.567, 10.242, 15.244], [9.089, 9.766, 21.745], [3.791, 8.02, 23.705], [5.731, 3.883, 14.065], [0.985, 3.081, 17.629], [3.791, 4.523, 23.706], [2.425, 4.52, 22.23], [3.44, 6.142, 19.199], [6.346, 5.739, 14.106], [0.981, 4.517, 23.752], [3.791, 1.02, 23.705], [9.041, 4.518, 23.703], [1.312, 6.269, 21.941], [10.08, 3.462, 14.885], [9.091, 2.767, 21.744], [6.234, 8.016, 23.75], [8.049, 2.875, 17.553], [6.562, 2.766, 21.941], [9.89, 1.69, 19.348], [5.088, 9.766, 23.331], [2.669, 0.676, 17.514], [4.969, 4.825, 19.575], [6.233, 1.016, 23.753], [0.664, -0.22, 18.286], [1.312, 2.767, 21.943], [1.312, 9.769, 21.942], [7.675, 4.517, 22.227], [7.751, 0.805, 20.191], [2.424, 1.018, 22.23], [6.516, 6.249, 19.616], [7.574, 7.877, 20.202], [7.674, 8.017, 22.227], [0.884, 3.043, 19.54], [0.289, 6.655, 17.962], [5.024, 1.976, 14.857], [3.84, 9.768, 21.746], [5.088, 6.266, 23.33], [6.561, 6.266, 21.94], [3.84, 6.27, 21.746], [5.905, 3.995, 16.039], [7.285, 0.855, 16.022], [0.983, 8.017, 23.754], [2.689, 9.15, 17.155], [2.481, 4.378, 20.043], [8.029, 2.716, 19.468], [7.525, 4.534, 20.202], [10.305, 8.311, 19.848], [0.983, 1.016, 23.754], [6.553, 8.975, 14.932], [6.233, 4.516, 23.752], [2.016, 1.402, 15.822], [3.749, 2.824, 17.641], [4.642, 0.441, 17.334], [4.344, 7.788, 15.539], [5.969, 2.222, 19.04], [5.137, 1.852, 12.248], [5.061, 7.3, 18.768], [2.982, 5.937, 17.332], [9.882, 7.353, 12.455], [3.501, 6.412, 12.159], [2.463, 3.964, 16.13], [7.961, 6.226, 18.296], [8.356, 5.121, 16.119], [6.66, 0.497, 13.6], [5.658, 9.788, 19.397], [8.318, 9.672, 18.099], [8.731, 7.511, 15.56], [2.714, 0.98, 13.354], [7.802, 7.418, 13.413], [9.839, 1.591, 16.439]]}, "run_times": ["melt and quench of 2 cells with the learned potential PET-MAD, 64 runs (162 atoms): 1,986 to 5,332 s each on 4 vCPUs (AMD EPYC, Intel Xeon).", "r²SCAN relaxation, 128 runs (162 atoms): 138 to 1,000 s each on 16 vCPUs (AMD EPYC, Intel Xeon).", "HSE06 single point, 4 runs (162 atoms): 457 to 751 s each on 16 vCPUs (AMD EPYC)."]}